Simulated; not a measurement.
{"formula": "Mg6ZnGa2", "space_group": "Immm", "property": "relaxed structure and formation energy", "method": {"name": "r²SCAN", "program": "dft", "known_error": "On alloys and other crystals with few anions or none in our tests, it missed measured formation enthalpies by 0.05 eV per atom and volumes by 1.5% on average. Its competing phases and elements may have used any of our builds. Put on one zero, their energies agreed within 0.13 meV per atom in nine of ten, but about one magnetic run in fifty ended in another state."}, "notes": ["A learned potential took the relaxation's first steps, and DFT finished it. No distortion of lower symmetry was looked for, except any that an order of spins or orbitals brings, so the crystal may be unstable against one.", "The hull is built from a list of measured and predicted phases of these elements, in the same method. Most of those were relaxed by a learned potential and then loosely by DFT, which in a few left the potential's cell as it was.", "The states at the Fermi level are averaged over about 0.1 eV.", "A label such as Mg1 counts that element's sites, in the structure's order.", "The formation energy is relative to hcp Mg, hcp Zn and α-Ga.", "Our list of phases has no other structure of this formula, so none was compared."], "structure": {"cell": {"a": 4.55, "b": 6.447, "c": 13.664}, "sites": [["Mg", "4g", 0, 0.2499, 0], ["Mg", "8l", 0, 0.2498, 0.3338], ["Zn", "2b", 0, 0.5, 0.5], ["Ga", "4j", 0.5, 0, 0.3332]], "relaxed_in": "r²SCAN", "before_relaxation": {"source": "a calculated one from the Alexandria database", "space_group": "Immm", "cell": {"a": 4.589, "b": 6.475, "c": 13.796}, "sites": [["Mg", "4g", 0, 0.249, 0], ["Mg", "8l", 0, 0.2508, 0.3341], ["Zn", "2b", 0, 0.5, 0.5], ["Ga", "4j", 0.5, 0, 0.3333]]}}, "values": {"formation_energy_eV_per_atom": -0.05, "energy_above_hull_meV_per_atom": 87, "cohesive_energy_eV_per_atom": 1.99, "band_gap_eV": 0.0, "states_at_fermi_level_per_eV_per_atom": 0.44, "unenhanced_sommerfeld_coefficient_mJ_per_K2_per_mol_of_atoms": 1.04, "density_g_per_cm3": 2.91, "volume_Å3_per_atom": 22.27, "magnetic_order": "none", "dimensions_of_bonding": 3, "is_polar": false, "nearest_neighbours_Å": {"Mg–Ga": 2.79, "Mg–Zn": 2.79}, "neighbours": {"Mg1": "2 Zn at 2.79 Å, 2 Ga at 2.79 Å and 6 Mg (4 at 3.21 and 2 at 3.22 Å)", "Mg2": "1 Zn at 2.79 Å, 3 Ga at 2.79 Å and 6 Mg (2 at 3.21, 1 at 3.22 and 3 at 3.23 Å)", "Zn": "8 Mg at 2.79 Å [cube]", "Ga": "8 Mg at 2.79 Å [cube]"}, "lowest_mixture_of_other_formulas": [{"formula": "Mg5Ga2", "space_group": "Ibam", "share_of_atoms": 0.778, "formation_energy_eV_per_atom": -0.142, "structure_is_from": "the Materials Project"}, {"formula": "MgZn2", "space_group": "P6_3/mmc", "share_of_atoms": 0.167, "formation_energy_eV_per_atom": -0.165, "structure_is_from": "the Materials Project"}, {"formula": "Mg", "share_of_atoms": 0.056}], "energy_above_that_mixture_meV_per_atom": 87}, "notes_on_the_results": {"notes": ["No moments survive from a start with parallel spins."]}, "run_times": {"relaxation_and_ground_state": ["The learned potential PET-MAD, first guess at the structure, which DFT may not use (9 atoms): 14 s on 4 vCPUs (AMD EPYC).", "r²SCAN single point, 4 runs (9 atoms): from 11 s (160 k-points, light settings) to 20 s (480 k-points) on 4 vCPUs (Intel Xeon), summing to 62 s.", "r²SCAN relaxation, 2 runs (9 atoms): 4 s (192 k-points, 5 steps) and 10 s (480 k-points, 4 steps) on 16 vCPUs.", "r²SCAN single point with band energies (9 atoms, 240 k-points, bands at 194 k-points): 9 s on 16 vCPUs (Intel Xeon).", "Together these used 11 vCPU-minutes."]}}